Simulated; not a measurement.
{"formula": "Bi2Te3", "space_group": "R-3m", "property": "a dopant's or impurity's charge states, levels and formation energy", "of": {"defect": "Ga on Bi's site"}, "series": ["Guests on Bi's site in Bi2Te3 (R-3m)", "Ga on Bi's site in different crystals"], "results": {"r²SCAN+rVV10": {"method": {"name": "r²SCAN+rVV10 supercell at one k-point, searched from several starting structures in PBEsol, corrected for its size, and set against HSE06's band edges, with the energies of the states that are stable or nearly so from a larger supercell of 95 atoms at four k-points", "program": "VASP 6.6.1 for the supercells and the alignment of the band edges, and our DFT code for the host's permittivities, gap in HSE06 and competing phases, with our own scripts for the search, the relaxations and the size correction", "known_error": "As it's run here, against 16 measured levels of s and p elements on a site (12 in Si or Ge), this method was 0.09 eV off on average, or 7% of the gap (34% at worst), where guessing mid-gap is 31% off. That passed our mark. It gave no value for 2 more. For impurities of all sorts it missed our pass mark in Ge, since it lacked over a fifth of the levels and it often mistook the change from one guest to another: 29 levels were 24% of the gap off on average, and mostly too high. The tests of the method as it's run here weren't blind: the calculation, and our rules for which values count, were refined after results on those cases had been seen, though nothing was fitted to them. Formation energies were checked only for 8 interstitial 3d metals in Si, and were 0.43 eV (16%) from measured ones on average, and mostly too low.", "formation_energies": "They are VASP's, all lowered by 0.01 eV, which is our DFT code's difference from it on single points at a charge of 0, each with its own elements. That is because VASP's PAW files here are lighter."}, "values": {"host_band_gap_in_HSE06_eV": 0.84, "stable_charges": [0, -2], "further_charges_may_be_stable": true, "transition_levels": [{"charges": "0/-2", "above_valence_band_eV": 0.68, "below_conduction_band_eV": 0.16}], "formation_energy_with_fermi_level_at_valence_band_top_eV": {"0": 0.63, "-1": 1.32, "-2": 2.0}, "formation_energy_with_fermi_level_in_mid_gap_eV": 0.63, "growth_for_these_energies": {"favours_the_defect": "most", "chemical_potentials_from_elements_at_0_K_eV": {"Ga": -0.58, "Bi": -0.3}, "in_equilibrium_with": ["solid Ga₂Te₃ from the Materials Project"]}, "capture_of_a_carrier": {"check_of_the_relaxation_energy": {"method": "r²SCAN+rVV10 in VASP, on its own structures, corrected for each cell's size", "in_the_first_supercell_at_one_k_point_eV": 0.15, "in_95_atoms_with_four_k_points_eV": 0.17}, "charge_before": -2, "captures": "hole", "zero_phonon_line_eV": 0.68, "relaxation_energy_eV": 0.15, "mean_phonon_energy_meV": 11, "huang_rhys_factor": 13.8, "classical_barrier_to_nonradiative_capture_eV": 0.46, "emission_peak_if_radiative_eV": 0.53, "emission_width_at_300_K_eV": 0.21}}, "bader_charges": {"method": "Bader's partition of r²SCAN+rVV10's density in our DFT code, on VASP's structures and spins, in units of e. They are usually much smaller than formal charges.", "by_the_cell's_charge": {"0": {"guest": 0.67, "atom_that_it_replaces": 0.74, "nearest_neighbours": [{"element": "Te", "count": 4, "mean_charge": -0.46, "in_the_perfect_crystal": -0.48}]}, "−2": {"guest": 0.38, "atom_that_it_replaces": 0.74, "nearest_neighbours": [{"element": "Te", "count": 6, "mean_charge": -0.56, "in_the_perfect_crystal": -0.54}]}}}, "second_code": {"method": "Our DFT code repeated the stable states in r²SCAN+rVV10 as single points on VASP's structures and spins, with its own PAW files and its own energies of the elements. It then searched each for a lower electronic state, with the spin free and the atoms held. The structures, the band edges, any change in a larger supercell and any hydrogen-like estimate are taken from the first calculation, so those aren't checked.", "levels_above_valence_band": {"(0/−2)": {"VASP_eV": 0.68, "dft_eV": 0.7, "difference_as_percent_of_the_gap": 1.5}}, "formation_energy_from_the_elements_in_mid_gap": {"VASP_eV": 0.37, "dft_eV": 0.35, "difference_as_percent": -4.1}, "search_by_charge": {"0": "It found no state more than 0.05 eV lower.", "−2": "It found no state more than 0.05 eV lower."}}, "g0w0": {"method": "Our DFT code ran G₀W₀ from r²SCAN, without spin–orbit coupling, on the host's own cell, with a k-mesh of 7×7×3, and on the defect's closed shells, with the supercell's 50 sites and one k-point. A closed shell's quasiparticle gives the level with the atoms held, and our own code corrects that for the cell's size, taking its charge as a point. VASP's energy of the relaxation that follows is added where an electron leaves, and subtracted where one arrives. A level that takes several electrons at once is the mean of its steps. These levels weren't converged in the cell's size or checked against measurements, and a d or f level can depend strongly on the functional from which G₀W₀ starts.", "host's_gap_eV": 0.81, "levels": {"(0/−2)": {"r²SCAN+rVV10's_level_as_percent_of_HSE06's_gap": 81, "G₀W₀'s_level_above_its_valence_band_eV": 0.69, "as_percent_of_its_gap": 85, "steps": [{"from_charge": 0, "to_charge": -1, "G₀W₀'s_level_with_the_atoms_held_eV": 1.25, "r²SCAN+rVV10's_relaxation_energy_eV": 0.45, "change_in_a_larger_supercell_eV": -0.04}, {"from_charge": -2, "to_charge": -1, "G₀W₀'s_level_with_the_atoms_held_eV": 0.34, "r²SCAN+rVV10's_relaxation_energy_eV": 0.15, "change_in_a_larger_supercell_eV": 0.13}]}}}}, "HSE06": {"method": {"name": "HSE06 supercell at one k-point, with the atoms relaxed from where r²SCAN+rVV10 left them after a search in PBEsol, and corrected for its size, with r²SCAN+rVV10's changes of energy in a larger supercell of 95 atoms at four k-points", "program": "Our DFT code, after the semilocal runs in VASP 6.6.1, with our own scripts for the search, the relaxations and the size correction", "known_error": "As it's run here, against 18 measured levels of s and p elements on a site (13 in Si or Ge), this method was 0.08 eV off on average, or 9% of the gap (36% at worst), and mostly too high, where guessing mid-gap is 32% off. That passed our mark. For impurities of all sorts it missed our pass mark in Ge, since it lacked over a fifth of the levels and it often mistook the change from one guest to another: 30 levels were 24% of the gap off on average, and mostly too high. The tests of the method as it's run here weren't blind: the calculation, and our rules for which values count, were refined after results on those cases had been seen, though nothing was fitted to them."}, "values": {"host_band_gap_eV": 0.86, "stable_charges": [0, -2], "further_charges_may_be_stable": true, "transition_levels": [{"charges": "0/-2", "above_valence_band_eV": 0.71, "below_conduction_band_eV": 0.15}]}}, "DD-RSH-CAM": {"method": {"name": "DD-RSH-CAM supercell at one k-point, with the atoms relaxed from where r²SCAN+rVV10 left them after a search in PBEsol, and corrected for its size, with r²SCAN+rVV10's changes of energy in a larger supercell of 95 atoms at four k-points", "program": "Our DFT code, after the semilocal runs in VASP 6.6.1, with our own scripts for the search, the relaxations and the size correction", "known_error": "As it's run here, against 16 measured levels of s and p elements on a site (13 in Si or Ge), this method was 0.10 eV off on average, or 10% of the gap (42% at worst), and mostly too high, where guessing mid-gap is 31% off. That passed our mark. It gave no value for 2 more. For impurities of all sorts it missed our pass mark in Ge, since it lacked over a fifth of the levels and it often mistook the change from one guest to another: 30 levels were 23% of the gap off on average, and mostly too high. The tests of the method as it's run here weren't blind: the calculation, and our rules for which values count, were refined after results on those cases had been seen, though nothing was fitted to them."}, "values": {"host_band_gap_eV": 0.7, "stable_charges": [0, -2], "further_charges_may_be_stable": true, "transition_levels": [{"charges": "0/-2", "above_valence_band_eV": 0.58, "below_conduction_band_eV": 0.11}]}}}, "formation_energy_from_the_elements_in_mid_gap": {"about": "The guest comes from its element at 0 K, and any atom that it replaces returns to its own, so no compound limits their chemical potentials. The Fermi level is in the middle of HSE06's gap, and each method has its own lowest charge there. The elements have r²SCAN's structures and magnetic orders in each method, but for weak moments and moves worth under 0.05 eV, and any change that r²SCAN found in a larger supercell is added in each. Unless it's noted otherwise, the r²SCAN and rev-vdW-DF2 values are VASP's, shifted by our DFT code's difference from it on single points in r²SCAN. The HSE06 value comes from the same code and supercells as its levels, with no dispersion forces. The rev-vdW-DF2 value comes from single points in VASP on r²SCAN's structures and spins, at each charge within 0.5 eV of the lowest in r²SCAN. HSE06's and rev-vdW-DF2's formation energies haven't been checked against measurements.", "r²SCAN+rVV10": {"program": "VASP, shifted towards our DFT code", "charge": 0, "energy_eV": 0.35}, "HSE06": {"program": "our DFT code", "charge": 0, "energy_eV": 0.19, "by_charge_with_fermi_level_at_valence_band_top_eV": {"0": 0.19, "−2": 1.62}}, "rev-vdW-DF2": {"program": "VASP, shifted towards our DFT code", "charge": 0, "energy_eV": 0.41}, "agreement": {"on_the_sign": "they agree", "spread_eV": 0.22, "spread_as_percent_of_the_mean_size": 69}}, "explaining_quantities": {"about": "These are for the first supercell, and the charges that came out stable, except those whose energy is only an estimate. Each functional relaxes from the last one's structure, and stops once it's predicted to gain under 8 meV more (16 in r²SCAN, after its first step), so distances may be a few hundredths of an Å off its own minimum, or still the last one's. One k-point can split bonds that should be equal, by as much as 6% for a soft centre in a narrow gap, and so a splitting of that size doesn't show a real distortion. A guest's move off its site may be false too. Orbitals are Kohn–Sham ones at the supercell's one k-point, which misses the band edges, and count from that functional's own valence-band top with no correction for the cell's charge, so they aren't transition levels. The nearest atoms needn't all be bonded.", "host_band_edges_on_r²SCAN+rVV10's_structure_with_the_mean_potentials_aligned": {"r²SCAN+rVV10": {"valence_band_top_eV": 0.0, "conduction_band_bottom_eV": 0.66}, "HSE06": {"valence_band_top_eV": -0.18, "conduction_band_bottom_eV": 0.66}}, "host_static_permittivity_in_r²SCAN_principal_values": [23.5, 102.9, 102.9], "r²SCAN+rVV10": {"moments_and_shares": "within VASP's atomic spheres", "nearest_atoms_of_the_replaced_atom_Å": {"Te": [3.05, 3.08, 3.11, 3.25, 3.27, 3.28]}, "by_charge": {"0": {"nearest_atoms_Å": {"Te": [2.69, 2.7, 2.71, 2.74, 3.87, 3.91]}, "guest_off_its_site_Å": 0.69, "largest_move_of_a_host_atom_Å": 0.69, "the_cell's_moment_μB": 0, "highest_filled_orbital": {"eV": -0.34, "percent_on_the_guest": 0}, "lowest_empty_orbital": {"eV": 0.95, "percent_on_the_guest": 17}}, "-2": {"no_atom_moved_in_this_functional": true, "nearest_atoms_Å": {"Te": [3.01, 3.02, 3.04, 3.18, 3.21, 3.23]}, "guest_off_its_site_Å": 0.05, "largest_move_of_a_host_atom_Å": 0.14, "the_cell's_moment_μB": 0, "highest_filled_orbital": {"eV": 0.22, "percent_on_the_guest": 25}, "lowest_empty_orbital": {"eV": 1.18, "percent_on_the_guest": 0}}}}, "HSE06": {"moments_and_shares": "Hirshfeld's and Voronoi's, in our DFT code", "nearest_atoms_of_the_replaced_atom_Å": {"Te": [3.05, 3.07, 3.09, 3.25, 3.27, 3.27]}, "by_charge": {"0": {"nearest_atoms_Å": {"Te": [2.69, 2.7, 2.7, 2.72, 3.87, 3.92]}, "guest_off_its_site_Å": 0.69, "largest_move_of_a_host_atom_Å": 0.69, "the_cell's_moment_μB": 0, "highest_filled_orbital": {"percent_on_the_guest": 1}, "lowest_empty_orbital": {"eV": 1.33, "percent_on_the_guest": 10}}, "-2": {"nearest_atoms_Å": {"Te": [3.02, 3.03, 3.06, 3.19, 3.23, 3.23]}, "guest_off_its_site_Å": 0.04, "largest_move_of_a_host_atom_Å": 0.12, "the_cell's_moment_μB": 0, "highest_filled_orbital": {"eV": 0.24, "percent_on_the_guest": 20}, "lowest_empty_orbital": {"eV": 1.46, "percent_on_the_guest": 1}}}}, "DD-RSH-CAM": {"moments_and_shares": "Hirshfeld's and Voronoi's, in our DFT code", "nearest_atoms_of_the_replaced_atom_Å": {"Te": [3.05, 3.08, 3.11, 3.25, 3.27, 3.28]}, "by_charge": {"0": {"nearest_atoms_Å": {"Te": [2.7, 2.71, 2.71, 2.74, 3.87, 3.92]}, "guest_off_its_site_Å": 0.69, "largest_move_of_a_host_atom_Å": 0.68, "the_cell's_moment_μB": 0, "highest_filled_orbital": {"eV": -0.36, "percent_on_the_guest": 1}, "lowest_empty_orbital": {"eV": 1.11, "percent_on_the_guest": 11}}, "-2": {"no_atom_moved_in_this_functional": true, "nearest_atoms_Å": {"Te": [3.01, 3.02, 3.04, 3.18, 3.21, 3.23]}, "guest_off_its_site_Å": 0.05, "largest_move_of_a_host_atom_Å": 0.14, "the_cell's_moment_μB": 0, "highest_filled_orbital": {"eV": 0.24, "percent_on_the_guest": 20}, "lowest_empty_orbital": {"eV": 1.28, "percent_on_the_guest": 0}}}}}, "structure": {"host": {"relaxed_in": "r²SCAN+rVV10", "relaxed_by": "our DFT code", "cell": {"a": 4.395, "c": 31.38}, "sites": [["Bi", "6c", 0, 0, 0.3984], ["Te", "3a", 0, 0, 0], ["Te", "6c", 0, 0, 0.2137]], "starting_structure": "a measured one from the Crystallography Open Database"}, "defect_in_r²SCAN+rVV10": {"supercell_vectors_Å": [[-10.987, 3.806, 0.0], [-2.197, 6.344, -10.46], [-2.197, -8.881, -10.46]], "the_16_nearest_atoms_from_the_guest_by_charge_Å": {"0": [["Te", 2.21, -0.92, 1.24], ["Te", -2.21, -0.95, 1.23], ["Te", 0.02, 2.55, 0.9], ["Te", 0.04, -1.58, -2.24], ["Te", -2.19, 1.68, -2.72], ["Te", 2.27, 1.7, -2.7], ["Bi", -2.13, -3.41, -0.58], ["Bi", 2.22, -3.41, -0.56], ["Bi", -4.35, 0.37, -0.61], ["Bi", 4.39, 0.39, -0.59], ["Te", 0.05, -2.07, 4.03], ["Bi", -2.18, 4.13, -0.64], ["Bi", 2.25, 4.12, -0.67], ["Te", -2.13, 1.74, 4.02], ["Te", 0.02, -4.74, 1.19], ["Te", 2.26, 1.76, 4.04]], "-2": [["Te", -2.12, -1.26, 1.71], ["Te", 2.11, -1.27, 1.75], ["Te", -0.04, 2.44, 1.81], ["Te", 2.14, 1.26, -1.99], ["Te", -2.16, 1.26, -2.02], ["Te", 0.02, -2.49, -2.05], ["Bi", 2.12, 3.73, 0.09], ["Bi", -2.16, -3.73, 0.05], ["Bi", -2.17, 3.73, 0.08], ["Bi", 4.33, -0.03, 0.07], ["Bi", -4.34, -0.03, 0.05], ["Bi", 2.2, -3.74, 0.07], ["Bi", -2.17, -1.24, -4.07], ["Bi", 0.0, 2.56, -4.07], ["Bi", 2.25, -1.21, -4.08], ["Te", 0.03, -2.48, 4.64]]}}}, "notes": {"on all the methods": ["Charges from 0 to −2 were calculated, in a supercell of 50 atoms whose images lie 11.6 Å apart. There, at one mean-value k-point, away from Γ, VASP relaxed 42 defect structures with PBEsol, and then, with r²SCAN+rVV10, the best at each charge that the defect held. A relaxation stops, often at its first step in the second functional, once it is predicted to gain under 4 meV more in the first or 8 meV in the second (16 after its first step), and that gain is counted. One that runs out of steps may have up to 50 meV left. The size correction (after Kumagai and Oba) uses a static permittivity of 23 to 103 by axis. Of the structures in PBEsol, 20 began from random distortions, at charges of 0, −1 and −2. Where PBEsol left other forms near the best there, the lowest few were relaxed in r²SCAN+rVV10 too. Last, two in PBEsol began from the best structure of a nearby charge. That stage found no clearly lower state that is counted.", "No run was made at a positive charge, since the search stops where PBEsol shows no level of the defect's own for more holes, so such a state isn't ruled out. That near the conduction-band bottom, and at so high a charge, (0/−2) may not lie in the gap at all, given the error of the correction for the cell's size.", "Only the nearest neighbours are listed, so longer bonds may be left out.", "Every value leaves out spin–orbit coupling, which in r²SCAN+rVV10 narrows the host's gap by 0.60 eV (88%).", "The host was relaxed with its symmetry kept. On a coarser k-mesh that both codes took, VASP's gap with the supercell's PAW files differs from our DFT code's in HSE06 by −0.060 eV (−7.1%), and in DD-RSH-CAM by −0.023 eV (−3.4%). The conduction-band bottom is set by our DFT code's gap, so depths below it from VASP's cells would change by as much against VASP's own.", "DD-RSH-CAM's share of exact exchange comes from the electronic permittivity in r²SCAN, and wasn't made self-consistent. Fitted to the screening in the random-phase approximation on r²SCAN's bands, its inverse range is 1.16 Å⁻¹.", "Spin–orbit coupling closes the host's gap in r²SCAN, or nearly does, and may invert its bands, so that gap's change may understate how far the edges move.", "The search can still miss a lower structure. In 91 settled defects of a random sample, twelve further random starting structures at each charge that they held lowered the least energy at some Fermi level by over 0.1 eV in 11, in r²SCAN's first supercell. The median of those falls was 0.4 eV (17% of the gap), and the largest 1.9 eV. Counting unstable charges too, 27 of 424 states fell by over 0.1 eV. This record's values include no such further random structures.", "To scale any error here, 0.1 eV is 12% of this crystal's gap in HSE06. The tests and other runs of ours that the methods' notes cite mostly used earlier builds of the programs."], "on r²SCAN+rVV10": ["Aligned by the mean electrostatic potential, HSE06's valence-band top lies 0.18 eV below r²SCAN+rVV10's, and its conduction-band bottom level with r²SCAN+rVV10's, whose gap is 0.66 eV with the supercell's settings. Unless it is said below, a deep level stays put while those edges move, so its depth changes by that edge's shift.", "With r²SCAN+rVV10, VASP also relaxed the states that are stable or nearly so in a larger supercell, of 95 atoms whose images lie 15.2 Å apart, and corrected them likewise. That changed their energies by −0.08 eV at 0, −0.12 eV at −1 and +0.01 eV at −2. In that cell they and the perfect crystal were last relaxed with four k-points in place of one, which by itself changed their energies by up to 0.19 eV. The results include those changes, while the structures and the relaxation that follows a capture are the first cell's. Any other charge takes the change of the nearest one that was repeated. Counting from the valence-band top, the first cell alone gave (0/−2) at 0.64 eV.", "The level (0/−2) takes more than one electron at once, but there the charge −1 lies 0.00 eV higher, so near that a negative U isn't shown.", "At a charge of −2, it has 6 Te at 3.01 to 3.23 Å, where Bi had 6 Te at 3.06 to 3.26 Å. At a charge of 0, it has 4 Te at 2.69 to 2.74 Å, where Bi had 6 Te at 3.06 to 3.26 Å (of which 2 Te are now 3.87 to 3.91 Å away), and lies 0.7 Å off the site.", "At a charge of −2 the defect can capture a hole from the valence-band top, which frees 0.68 eV. The atoms then move, by 3.3 amu^½ Å in mass-weighted distance, and give 0.15 eV to phonons, so the emission peaks at 0.53 eV. Of that relaxation, 0.03 eV is the correction for the cell's size, mostly for the ions' polarisation beyond it. The motion and its forces are only those within the cell. By the forces that set off that motion, the phonons' mean energy is 11 meV, and so the Huang–Rhys factor is 14. That makes the band 0.10 eV wide at half its height in the cold, and 0.21 eV at 300 K. The two states' parabolas cross 0.46 eV up, which is the classical barrier to capture without light. Any error in HSE06's gap passes into these energies. This capture is at the level (−1/−2), 0.68 eV above the valence-band top and 0.16 eV below the conduction-band bottom. That isn't among the levels above, since the state at a charge of −1 misses being stable by 0.00 eV where it comes nearest. In that state, with one unpaired electron and 45% of the atoms' spin on one Ga and one Te, it has 6 Te at 2.87 to 3.25 Å, where Bi had 6 Te at 3.06 to 3.26 Å. Stiff modes rule the phonons' mean energy, so the Huang–Rhys factor is a lower bound. In our tests of an earlier version of this method in GaN, emission peaks were 0.15 to 0.9 eV too low, or 4 to 26% of its gap.", "The chemical potentials rest on energies at 0 K in r²SCAN+rVV10, by our DFT code, of the elements, the host and any competing phases, each relaxed within its symmetry and searched for lower magnetic states in small cells. Those phases were picked from lists of known and predicted crystals by earlier calculations and learned potentials' estimates, so one may have been missed. Unmeasured cells that seem to be only the host with a little of the guest weren't counted.", "The formation energy depends only on the difference between the two chemical potentials, and other pairs may give the same."], "on HSE06": ["Our DFT code then relaxed the perfect cell and three of the defect's structures in HSE06, on the same lattice but without dispersion forces. The perfect cell's atoms moved by up to 0.03 Å, which gained 0.03 eV, and the defect's structures were given the same moves beforehand. The valence-band top and the gap of 0.86 eV are HSE06's by our DFT code for the crystal's own cell, whose atoms were relaxed likewise, but on a k-mesh and with its symmetry kept. That widened the gap by 0.02 eV.", "At each structure's end our DFT code searched for a lower electronic state, with the net spin free. The atoms were held in that search, so it can miss a state that is lower only once they have moved. For the states that count it found none more than 0.03 eV lower.", "With r²SCAN+rVV10, VASP also relaxed the states that are stable or nearly so in a larger supercell, of 95 atoms whose images lie 15.2 Å apart, and corrected them likewise. That changed their energies by −0.08 eV at 0, −0.12 eV at −1 and +0.01 eV at −2. In that cell they and the perfect crystal were last relaxed with four k-points in place of one, which by itself changed their energies by up to 0.19 eV. HSE06 wasn't run in that cell, and its energies at those charges are given the same changes. Any other charge takes the change of the nearest one that was repeated.", "As the Fermi level rises through the gap, the defect's charge goes from 0 to −2. (0/−2) lies 0.71 eV above the valence-band top and 0.15 eV below the conduction-band bottom. It takes more than one electron at once, but there the charge −1 lies 0.06 eV higher, so near that a negative U isn't shown. No positive state was found to be stable in the gap.", "Counting from the valence-band top, the study from r²SCAN+rVV10's energies, in HSE06's gap of 0.84 eV on r²SCAN's structure, has (0/−2) at 0.68 eV.", "At a charge of −2, it has 6 Te at 3.02 to 3.23 Å, where Bi had 6 Te at 3.05 to 3.25 Å. At a charge of 0, it has 4 Te at 2.69 to 2.72 Å, where Bi had 6 Te at 3.05 to 3.25 Å (of which 2 Te are now 3.87 to 3.92 Å away), and lies 0.7 Å off the site.", "The defect's own relaxation in HSE06 gained 0.01 eV at 0, 0.01 eV at −1 and 0.02 eV at −2.", "The following capture's numbers are only for information, and aren't settled, since one of its two states isn't counted as stable. At a charge of −2 the defect can capture a hole from the valence-band top, which frees 0.65 eV. The atoms then move, by 3.6 amu^½ Å in mass-weighted distance, and give 0.18 eV to phonons, so the emission peaks at 0.48 eV. Of that relaxation, 0.03 eV is the correction for the cell's size, mostly for the ions' polarisation beyond it. The motion and its forces are only those within the cell. By the forces that set off that motion, the phonons' mean energy is 11 meV, and so the Huang–Rhys factor is 16. That makes the band 0.11 eV wide at half its height in the cold, and 0.23 eV at 300 K. The two states' parabolas cross 0.32 eV up, which is the classical barrier to capture without light. Any error in HSE06's gap passes into these energies. This capture is at the level (−1/−2), 0.65 eV above the valence-band top and 0.21 eV below the conduction-band bottom. That isn't among the levels above, since the state at a charge of −1 misses being stable by 0.06 eV where it comes nearest. In that state, with one unpaired electron and 38% of the atoms' spin on one Ga and one Te, it has 6 Te at 2.86 to 3.27 Å, where Bi had 6 Te at 3.05 to 3.25 Å."], "on DD-RSH-CAM": ["Our DFT code then relaxed the perfect cell and three of the defect's structures in DD-RSH-CAM, on the same lattice but without dispersion forces. The perfect cell's atoms hardly moved. The valence-band top and the gap of 0.70 eV are DD-RSH-CAM's by our DFT code for the crystal's own cell, whose atoms were relaxed likewise, but on a k-mesh and with its symmetry kept. That hardly changed the gap. DD-RSH-CAM's share of exact exchange falls from 100% at short range to 4% at long range, which is the inverse of the crystal's electronic permittivity, and is half way between at 0.4 Å.", "At each structure's end our DFT code searched for a lower electronic state, with the net spin free. The atoms were held in that search, so it can miss a state that is lower only once they have moved. For the states that count it found none more than 0.03 eV lower.", "With r²SCAN+rVV10, VASP also relaxed the states that are stable or nearly so in a larger supercell, of 95 atoms whose images lie 15.2 Å apart, and corrected them likewise. That changed their energies by −0.08 eV at 0, −0.12 eV at −1 and +0.01 eV at −2. In that cell they and the perfect crystal were last relaxed with four k-points in place of one, which by itself changed their energies by up to 0.19 eV. DD-RSH-CAM wasn't run in that cell, and its energies at those charges are given the same changes. Any other charge takes the change of the nearest one that was repeated.", "As the Fermi level rises through the gap, the defect's charge goes from 0 to −2. (0/−2) lies 0.58 eV above the valence-band top and 0.11 eV below the conduction-band bottom. It takes more than one electron at once, but there the charge −1 lies 0.02 eV higher, so near that a negative U isn't shown. No positive state was found to be stable in the gap.", "Counting from the valence-band top, the study from r²SCAN+rVV10's energies, in HSE06's gap of 0.8 eV, has (0/−2) at 0.68 eV. That puts (0/−2) 0.16 eV below HSE06's conduction-band bottom.", "At a charge of −2, it has 6 Te at 3.01 to 3.23 Å, where Bi had 6 Te at 3.06 to 3.26 Å. At a charge of 0, it has 4 Te at 2.70 to 2.74 Å, where Bi had 6 Te at 3.06 to 3.26 Å (of which 2 Te are now 3.87 to 3.92 Å away), and lies 0.7 Å off the site.", "The defect's own relaxation in DD-RSH-CAM gained 0.01 eV at 0, 0.00 eV at −1 and 0.00 eV at −2."]}, "run_times": ["HSE06 single point, with a search for lower states, in our DFT code, 2 runs (50 atoms): 513 to 705 s each on 8 vCPUs (Intel Xeon).", "HSE06 relaxation, with a search for lower states, in our DFT code, 4 runs (50 atoms): 351 to 1,519 s each on 8 vCPUs (Intel Xeon).", "HSE06 band edges of the host in our DFT code, 2 runs (5 atoms): 8 to 13 s each on 16 vCPUs (AMD EPYC, Intel Xeon).", "HSE06 relaxation of the host's own cell in our DFT code (5 atoms): 56 s on 8 vCPUs (Intel Xeon).", "DD-RSH-CAM single point, with a search for lower states, in our DFT code (50 atoms): 543 s on 8 vCPUs (Intel Xeon).", "DD-RSH-CAM relaxation, with a search for lower states, in our DFT code, 4 runs (50 atoms): 245 to 1,299 s each on 8 vCPUs (Intel Xeon).", "DD-RSH-CAM band edges of the host in our DFT code (5 atoms): 8 s on 16 vCPUs (AMD EPYC).", "DD-RSH-CAM relaxation of the host's own cell in our DFT code (5 atoms): 15 s on 8 vCPUs (AMD EPYC).", "HSE06 single point of a reference in our DFT code, 2 runs (2 to 4 atoms): 16 to 23 s each on 8 vCPUs (AMD EPYC).", "r²SCAN+rVV10 single point, with a search for lower states, in our DFT code, 3 runs (50 atoms): 66 to 104 s each on 8 vCPUs (AMD EPYC, Intel Xeon).", "r²SCAN+rVV10 single point of a reference in our DFT code, 2 runs (2 to 4 atoms): 6 to 13 s each on 8 vCPUs (AMD EPYC, Intel Xeon).", "G₀W₀ of the host in our DFT code (5 atoms): 63 s on 16 vCPUs (Intel Xeon).", "G₀W₀ of a doped supercell in our DFT code, 2 runs (50 atoms): 185 to 194 s each on 16 vCPUs (Intel Xeon)."]}